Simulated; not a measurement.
{"material": "NbN on AlAs(110)", "family": "semiconductors under one contact", "design": {"semiconductor": "AlAs", "face": "(110)", "contact": "NbN"}, "name": "NbN on AlAs(110)", "semiconductor": "AlAs", "semiconductor_face": "(110)", "contact": "NbN", "contact_structure": "rock salt", "contact_space_group": "Fm-3m", "spin": "none, so any magnetic order is left out", "terminating_element": null, "segregated_element": null, "method": "Periodic cells of alternating semiconductor and contact, each with two interfaces and its own orientation of the contact, which takes the strain. The learned potential PET-MAD chose each cell's endings and arrangement. Our DFT code then relaxed all but the semiconductor's middle in r²SCAN (PAW, 480 eV). A barrier joins r²SCAN's Fermi level to the bulk's HSE06 band edges through the electrostatic potential in that middle, with spin–orbit coupling in the valence edge. It and the interface energy are means of the cell's two interfaces. The interface energy is against the bulk semiconductor and a bulk supercell of the strained contact that is free to distort, at the chemical potentials given, which are in the middle of any range that is left free, and against the pure element for any added atoms. That supercell has the area in which the cell was searched, and is at least 8 Å thick. The interface energy with no reservoir has each cell at the potentials that favour it least, of those that the two crystals allow. A relaxation has settled once its forces are under 0.12 eV/Å and the next step promises under 0.03 eV, or once they are under 0.35 eV/Å and two steps have gained under 0.03 eV.", "check_against_measurements": {"summary": "The calculated electron barriers were compared with 84 published values, for cleanly laid metals and a few silicides on 16 semiconductors, and their difference between two semiconductors under one contact was 0.42 eV off (root mean square), or 0.38 eV without two partly finished cases. Diamond, SiC, GaN and ZnO were then set aside, as their barriers had been 0.6 to 1.2 eV off in separate checks of changing the contact, and on the other eleven it was 0.30 eV off, against 0.58 eV for predicting none, with barriers that were 0.16 eV too low on average, and nearly 0.4 eV on ZnS, ZnTe and CdTe. The difference between two contacts on one III–V crystal was worse than predicting none, and so was that between two nitrides or other such compounds on Si or Ge. On Ge, counting a later comparison, six of the seven contacts that were calculated under 0.35 eV measure 0.49 to 0.60. The ordered alloys, InAs, GaSb, AlSb, AlP, BP, BAs, BeTe, CdSe, the polar faces of CdS, compound contacts on any of these but Si and Ge, hole barriers, interface energies and the effect of changing the face are unchecked.", "properties": {"electron barrier": {"bar": "missed, with an error in a change of 0.42 eV, against a bar of 0.40 and 1.50 for predicting no change, once two partly finished cases are counted", "least_change_taken_as_resolved": "0.45 eV"}}, "failed": {"a barrier's change between two contacts on one III–V crystal": "an error in a change of 0.22 eV, against a bar of 0.40 and 0.17 for predicting no change", "a barrier's change between two nitrides or other such compounds on Si or Ge": "an error in a change of 0.36 eV, against a bar of 0.40 and 0.26 for predicting no change"}}, "notes": ["arsenic's chemical potential is against its layers as r²SCAN relaxed them, which lie much further apart than in grey arsenic", "every interface is clean and at 0 K; the search lets the outer 3 to 4 Å of each crystal mix, which for a reactive metal can take up most or all of the contact, as that may be only 11 Å thick", "the search is short and can miss the lowest arrangement, and the barriers have no image lowering or band bending", "the k-mesh is shifted to leave out the zone's centre, so states at a band's very edge aren't sampled; a negative barrier means that the Fermi level lies in the band, and its size is rough", "VASP supplied the band edges' small steps from the k-mesh to the true extrema, and the spin–orbit shift"], "electron_barrier_eV": 0.7, "hole_barrier_eV": 1.29, "hse06_band_gap_eV": 1.99, "interface_energy_J_per_m2": 1.24, "interface_energy_with_no_reservoir_J_per_m2": 1.8, "values_are": "means over the cells", "cells_without_a_result": 0, "barrier_standard_error_eV": 0.15, "barrier_standard_error_is": "from the difference between a cell's two interfaces", "chemical_potentials_against_the_elements_eV": {"Al": -0.63, "As": -0.63, "Nb": -1.11, "N": -1.11}, "cells": [{"contact_face": "(111)", "contact_strains_percent": [5.1, -3.5], "area_angstrom2": 68.4, "formula": "Al39As37N44Nb41", "electron_barrier_eV": 0.59, "hole_barrier_eV": 1.4, "interface_energy_J_per_m2": 1.11, "rough_electron_barriers_at_the_semiconductors_upper_and_lower_faces_from_the_field_in_its_middle_eV": [0.8, 0.39], "k_mesh": [6, 2, 1], "largest_force_eV_per_angstrom": 0.111, "relaxation_settled": true, "thickest_mixed_layer_angstrom": 0.0, "contact_atoms": 85, "contact_atoms_over_3.6_angstrom_from_the_semiconductors": 53, "structure_from_the_learned_potential": {"lattice_angstrom": [[0.0, 5.676, 0.0], [-12.041, 0.0, 0.0], [3.149, 0.314, 38.907]], "species": ["N", "N", "N", "N", "N", "N", "N", "N", "Nb", "Nb", "Nb", "Nb", "Nb", "Nb", "Nb", "Nb", "N", "N", "N", "N", "N", "Al", "As", "As", "As", "Al", "Al", "As", "Al", "Al", "Al", "As", "As", "Al", "Al", "As", "Al", "As", "As", "Al", "As", "Al", "As", "Al", "As", "Al", "As", "Al", "As", "Al", "As", "Al", "As", "Al", "As", "Al", "As", "Al", "As", "Al", "As", "Al", "As", "Al", "As", "Al", "As", "Al", "As", "Al", "As", "Al", "As", "Al", "As", "Al", "As", "Al", "As", "Al", "As", "As", "As", "As", "Al", "Al", "Al", "Al", "Al", "Al", "As", "As", "As", "Al", "As", "Al", "Al", "Nb", "N", "N", "N", "N", "N", "N", "N", "Nb", "Nb", "Nb", "Nb", "Nb", "Nb", "Nb", "Nb", "N", "N", "N", "N", "N", "N", "N", "N", "Nb", "Nb", "Nb", "Nb", "Nb", "Nb", "Nb", "Nb", "N", "N", "N", "N", "N", "N", "N", "N", "Nb", "Nb", "Nb", "Nb", "Nb", "Nb", "Nb", "Nb", "N", "N", "N", "N", "N", "N", "N", "N", "Nb", "Nb", "Nb", "Nb", "Nb", "Nb", "Nb", "Nb"], "cartesian_positions_angstrom": [[-9.737, 2.59, -15.647], [-8.326, 5.558, -15.692], [-5.202, 5.597, -15.626], [-6.732, 2.482, -15.667], [-11.237, 5.622, -15.612], [-2.253, 5.626, -15.612], [-0.762, 2.518, -15.629], [-3.75, 2.562, -15.524], [-11.304, 3.599, -14.456], [-8.178, 3.609, -14.457], [-2.234, 3.668, -14.409], [-6.791, 0.554, -14.33], [-5.252, 3.622, -14.352], [-0.663, 0.692, -14.186], [-3.777, 0.697, -14.15], [-9.74, 0.362, -14.148], [-11.151, 1.699, -13.311], [-2.22, 1.75, -13.287], [-5.321, 1.703, -13.298], [-9.743, 4.264, -13.141], [-8.265, 1.735, -13.124], [-9.812, 2.547, -12.301], [-0.493, 4.497, -12.269], [-6.966, 4.638, -12.263], [-3.903, 4.508, -12.234], [-6.669, 2.218, -12.136], [-2.165, 2.756, -11.769], [-9.987, 1.396, -10.121], [-0.004, 5.694, -10.121], [-7.936, 5.631, -10.052], [-4.037, 5.712, -10.045], [-6.028, 1.455, -9.933], [-2.015, 1.392, -9.841], [-10.044, 2.784, -8.054], [-6.028, 2.879, -7.964], [-12.012, 4.267, -8.096], [-1.999, 2.902, -7.938], [-8.057, 4.225, -8.06], [-4.024, 4.274, -8.054], [0.0, 0.0, -6.021], [-2.007, 1.419, -6.021], [-8.028, 0.0, -6.021], [-10.034, 1.419, -6.021], [-4.014, 0.0, -6.021], [-6.021, 1.419, -6.021], [-10.034, 2.838, -4.014], [0.0, 4.257, -4.014], [-6.021, 2.838, -4.014], [-8.028, 4.257, -4.014], [-2.007, 2.838, -4.014], [-4.014, 4.257, -4.014], [-8.028, 0.0, -2.007], [-10.034, 1.419, -2.007], [-4.014, 0.0, -2.007], [-6.021, 1.419, -2.007], [0.0, 0.0, -2.007], [-2.007, 1.419, -2.007], [-6.021, 2.838, 0.0], [-8.028, 4.257, 0.0], [-2.007, 2.838, 0.0], [-4.014, 4.257, 0.0], [-10.034, 2.838, 0.0], [-12.041, 4.257, 0.0], [-4.014, 0.0, 2.007], [-6.021, 1.419, 2.007], [0.0, 0.0, 2.007], [-2.007, 1.419, 2.007], [-8.028, 0.0, 2.007], [-10.034, 1.419, 2.007], [-2.007, 2.838, 4.014], [-4.014, 4.257, 4.014], [-10.034, 2.838, 4.014], [0.0, 4.257, 4.014], [-6.021, 2.838, 4.014], [-8.028, 4.257, 4.014], [0.0, 0.0, 6.021], [-2.007, 1.419, 6.021], [-8.028, 0.0, 6.021], [-10.034, 1.419, 6.021], [-4.014, 0.0, 6.021], [-6.021, 1.419, 6.021], [-0.003, 4.257, 8.011], [-4.009, 4.288, 8.044], [-8.039, 4.23, 8.058], [-2.012, 2.873, 7.987], [-6.015, 2.838, 8.032], [-10.061, 2.802, 8.04], [-8.011, 5.652, 10.056], [-0.121, 5.546, 10.088], [-3.885, 5.68, 10.089], [-10.104, 1.297, 10.015], [-5.953, 1.39, 10.035], [-1.77, 1.739, 10.161], [-0.721, 3.46, 11.775], [-8.118, 4.151, 12.131], [-9.926, 2.489, 12.102], [-6.237, 2.539, 12.147], [-2.205, 5.737, 12.254], [-11.26, 3.524, 13.023], [-2.123, 3.814, 13.116], [-0.678, 0.938, 13.233], [-3.663, 0.92, 13.279], [-5.183, 3.634, 13.283], [-6.611, 1.106, 13.365], [-9.712, 1.077, 13.336], [-9.814, 4.842, 14.25], [-6.592, 4.883, 14.374], [-3.743, 4.631, 14.42], [-2.169, 2.112, 14.35], [-0.541, 4.704, 14.475], [-11.364, 1.804, 14.401], [-4.983, 1.869, 14.469], [-8.161, 1.815, 14.558], [-8.264, 5.691, 15.549], [-2.133, 5.788, 15.634], [-9.674, 2.899, 15.69], [-5.11, 5.773, 15.757], [-6.642, 2.825, 15.689], [-0.676, 2.814, 15.765], [-11.136, 5.807, 15.762], [-3.592, 2.881, 15.84], [-9.576, 1.002, 17.037], [-8.083, 3.993, 16.835], [-0.691, 0.923, 17.065], [-11.182, 3.94, 16.816], [-3.55, 0.959, 17.097], [-2.053, 4.001, 16.922], [-6.771, 0.933, 16.95], [-5.236, 3.928, 16.843], [-8.118, 2.175, 18.208], [-6.608, 4.79, 18.311], [-11.152, 2.082, 18.136], [-9.662, 4.703, 18.206], [-2.088, 2.137, 18.258], [-0.563, 4.728, 18.338], [-5.194, 2.028, 18.136], [-3.659, 4.66, 18.246], [-11.084, 5.898, 19.418], [-9.677, 2.84, 19.595], [-2.158, 5.84, 19.39], [-0.533, 2.861, 19.634], [-5.026, 5.9, 19.446], [-3.682, 2.816, 19.587], [-8.202, 5.888, 19.37], [-6.584, 2.887, 19.615], [-9.626, 0.961, 20.872], [-8.165, 4.026, 20.695], [-0.602, 0.882, 20.779], [-11.108, 4.045, 20.767], [-3.562, 0.94, 20.874], [-2.121, 3.979, 20.715], [-6.652, 0.917, 20.74], [-5.098, 4.046, 20.78], [-0.602, 4.757, 22.18], [-11.182, 2.084, 21.946], [-3.553, 4.778, 22.202], [-2.027, 2.091, 21.937], [-6.677, 4.778, 22.134], [-5.162, 2.064, 21.877], [-9.623, 4.803, 22.207], [-8.072, 2.118, 21.912]]}, "structure_relaxed_in_r2scan": {"lattice_angstrom": [[0.0, 5.676, 0.0], [-12.041, 0.0, 0.0], [3.082, 0.288, 38.897]], "species": ["N", "N", "N", "N", "N", "N", "N", "N", "Nb", "Nb", "Nb", "Nb", "Nb", "Nb", "Nb", "Nb", "N", "N", "N", "N", "N", "Al", "As", "As", "As", "Al", "Al", "As", "Al", "Al", "Al", "As", "As", "Al", "Al", "As", "Al", "As", "As", "Al", "As", "Al", "As", "Al", "As", "Al", "As", "Al", "As", "Al", "As", "Al", "As", "Al", "As", "Al", "As", "Al", "As", "Al", "As", "Al", "As", "Al", "As", "Al", "As", "Al", "As", "Al", "As", "Al", "As", "Al", "As", "Al", "As", "Al", "As", "Al", "As", "As", "As", "As", "Al", "Al", "Al", "Al", "Al", "Al", "As", "As", "As", "Al", "As", "Al", "Al", "Nb", "N", "N", "N", "N", "N", "N", "N", "Nb", "Nb", "Nb", "Nb", "Nb", "Nb", "Nb", "Nb", "N", "N", "N", "N", "N", "N", "N", "N", "Nb", "Nb", "Nb", "Nb", "Nb", "Nb", "Nb", "Nb", "N", "N", "N", "N", "N", "N", "N", "N", "Nb", "Nb", "Nb", "Nb", "Nb", "Nb", "Nb", "Nb", "N", "N", "N", "N", "N", "N", "N", "N", "Nb", "Nb", "Nb", "Nb", "Nb", "Nb", "Nb", "Nb"], "cartesian_positions_angstrom": [[-9.719, 2.759, -15.71], [-8.253, 5.67, -15.636], [-5.198, 5.516, -15.697], [-6.657, 2.553, -15.684], [-11.198, 5.638, -15.66], [-2.189, 5.694, -15.61], [-0.749, 2.591, -15.641], [-3.729, 2.609, -15.652], [-11.339, 3.664, -14.448], [-8.055, 3.628, -14.453], [-2.279, 3.659, -14.382], [-6.71, 0.465, -14.299], [-5.173, 3.579, -14.34], [-0.626, 0.639, -14.206], [-3.717, 0.581, -14.212], [-9.732, 0.327, -14.154], [-11.092, 1.689, -13.362], [-2.206, 1.751, -13.347], [-5.287, 1.699, -13.359], [-9.675, 4.268, -13.176], [-8.214, 1.742, -13.148], [-9.773, 2.554, -12.349], [-0.5, 4.488, -12.248], [-6.873, 4.619, -12.195], [-3.839, 4.528, -12.24], [-6.621, 2.175, -12.15], [-2.142, 2.684, -11.795], [-9.978, 1.413, -10.13], [-0.005, 5.703, -10.14], [-7.945, 5.617, -10.056], [-4.04, 5.696, -10.051], [-6.032, 1.438, -9.918], [-2.023, 1.38, -9.82], [-10.044, 2.788, -8.065], [-6.03, 2.885, -7.977], [-12.008, 4.286, -8.09], [-1.994, 2.911, -7.947], [-8.062, 4.236, -8.04], [-4.022, 4.279, -8.04], [0.0, 0.0, -6.021], [-2.007, 1.419, -6.021], [-8.028, 0.0, -6.021], [-10.034, 1.419, -6.021], [-4.014, 0.0, -6.021], [-6.021, 1.419, -6.021], [-10.034, 2.838, -4.014], [0.0, 4.257, -4.014], [-6.021, 2.838, -4.014], [-8.028, 4.257, -4.014], [-2.007, 2.838, -4.014], [-4.014, 4.257, -4.014], [-8.028, 0.0, -2.007], [-10.034, 1.419, -2.007], [-4.014, 0.0, -2.007], [-6.021, 1.419, -2.007], [0.0, 0.0, -2.007], [-2.007, 1.419, -2.007], [-6.021, 2.838, 0.0], [-8.028, 4.257, 0.0], [-2.007, 2.838, 0.0], [-4.014, 4.257, 0.0], [-10.034, 2.838, 0.0], [-12.041, 4.257, 0.0], [-4.014, 0.0, 2.007], [-6.021, 1.419, 2.007], [0.0, 0.0, 2.007], [-2.007, 1.419, 2.007], [-8.028, 0.0, 2.007], [-10.034, 1.419, 2.007], [-2.007, 2.838, 4.014], [-4.014, 4.257, 4.014], [-10.034, 2.838, 4.014], [0.0, 4.257, 4.014], [-6.021, 2.838, 4.014], [-8.028, 4.257, 4.014], [0.0, 0.0, 6.021], [-2.007, 1.419, 6.021], [-8.028, 0.0, 6.021], [-10.034, 1.419, 6.021], [-4.014, 0.0, 6.021], [-6.021, 1.419, 6.021], [-0.005, 4.271, 8.0], [-4.001, 4.285, 8.025], [-8.034, 4.238, 8.048], [-2.001, 2.871, 8.005], [-6.009, 2.839, 8.033], [-10.056, 2.816, 8.046], [-8.001, 5.654, 10.067], [-0.136, 5.589, 10.08], [-3.845, 5.648, 10.095], [-10.095, 1.305, 9.995], [-5.925, 1.364, 9.997], [-1.745, 1.808, 10.212], [-0.694, 3.502, 11.777], [-8.115, 4.153, 12.087], [-9.901, 2.516, 12.09], [-6.257, 2.554, 12.096], [-2.164, 5.769, 12.254], [-11.23, 3.58, 13.006], [-2.094, 3.849, 13.14], [-0.644, 1.014, 13.228], [-3.644, 0.967, 13.232], [-5.176, 3.63, 13.216], [-6.605, 1.15, 13.312], [-9.703, 1.142, 13.342], [-9.862, 4.912, 14.234], [-6.465, 4.933, 14.223], [-3.817, 4.721, 14.36], [-2.131, 2.142, 14.357], [-0.51, 4.771, 14.47], [-11.367, 1.865, 14.421], [-4.954, 1.818, 14.436], [-8.152, 1.847, 14.644], [-8.162, 5.675, 15.511], [-2.15, 5.876, 15.673], [-9.656, 2.934, 15.629], [-5.138, 5.881, 15.771], [-6.656, 2.942, 15.652], [-0.642, 2.928, 15.802], [-11.141, 5.899, 15.784], [-3.631, 3.0, 15.769], [-9.522, 1.071, 17.05], [-8.151, 4.086, 16.82], [-0.7, 1.04, 17.151], [-11.016, 4.037, 16.776], [-3.574, 1.075, 17.166], [-2.061, 4.117, 16.92], [-6.79, 1.086, 17.035], [-5.275, 4.05, 16.773], [-8.149, 2.294, 18.242], [-6.627, 4.851, 18.242], [-11.104, 2.142, 18.167], [-9.678, 4.832, 18.25], [-2.122, 2.248, 18.24], [-0.563, 4.72, 18.233], [-5.205, 2.17, 18.171], [-3.652, 4.72, 18.205], [-11.272, 5.937, 19.383], [-9.644, 2.947, 19.664], [-2.124, 5.859, 19.332], [-0.559, 2.88, 19.635], [-5.033, 5.935, 19.355], [-3.676, 2.899, 19.623], [-8.158, 5.945, 19.311], [-6.647, 2.968, 19.648], [-9.68, 0.96, 20.758], [-8.145, 4.141, 20.727], [-0.657, 0.948, 20.813], [-11.126, 4.09, 20.669], [-3.608, 0.928, 20.788], [-2.118, 4.017, 20.74], [-6.637, 0.996, 20.711], [-5.155, 4.111, 20.679], [-0.504, 4.802, 22.12], [-11.158, 2.146, 21.875], [-3.703, 4.801, 22.12], [-2.163, 2.102, 21.86], [-6.614, 4.868, 22.142], [-5.156, 2.149, 21.82], [-9.688, 4.842, 22.143], [-8.15, 2.156, 21.83]]}}, {"contact_face": "(111)", "contact_strains_percent": [2.4, -4.0], "area_angstrom2": 91.1, "formula": "Al57As51N63Nb55", "electron_barrier_eV": 0.76, "hole_barrier_eV": 1.23, "interface_energy_J_per_m2": 1.15, "rough_electron_barriers_at_the_semiconductors_upper_and_lower_faces_from_the_field_in_its_middle_eV": [0.33, 1.2], "k_mesh": [4, 2, 1], "largest_force_eV_per_angstrom": 0.114, "relaxation_settled": true, "thickest_mixed_layer_angstrom": 0.0, "contact_atoms": 118, "contact_atoms_over_3.6_angstrom_from_the_semiconductors": 73, "structure_from_the_learned_potential": {"lattice_angstrom": [[8.028, 0.0, 0.0], [0.0, 11.353, 0.0], [1.48, -5.35, 41.239]], "species": ["N", "N", "N", "N", "N", "N", "N", "N", "N", "N", "N", "Nb", "Nb", "Nb", "Nb", "Nb", "Nb", "Nb", "Nb", "Nb", "Nb", "Nb", "N", "N", "N", "N", "N", "N", "N", "N", "N", "As", "As", "Al", "Al", "Al", "Al", "Al", "As", "Al", "Al", "As", "Al", "As", "Al", "As", "As", "As", "As", "Al", "Al", "Al", "As", "Al", "Al", "Al", "Al", "Al", "As", "As", "As", "As", "Al", "As", "Al", "As", "Al", "As", "Al", "As", "Al", "As", "Al", "As", "Al", "As", "Al", "As", "Al", "As", "Al", "As", "Al", "As", "Al", "As", "Al", "As", "Al", "As", "Al", "As", "Al", "As", "Al", "As", "Al", "As", "Al", "As", "Al", "As", "Al", "As", "Al", "As", "Al", "As", "Al", "As", "Al", "As", "Al", "As", "Al", "As", "Al", "As", "As", "As", "As", "As", "Al", "Al", "Al", "Al", "Al", "Al", "Al", "As", "Al", "As", "As", "As", "Al", "Al", "As", "Al", "Al", "N", "N", "N", "N", "N", "N", "N", "N", "N", "N", "Nb", "Nb", "Nb", "Nb", "Nb", "Nb", "Nb", "Nb", "Nb", "Nb", "Nb", "N", "N", "N", "N", "N", "N", "N", "N", "N", "N", "N", "Nb", "Nb", "Nb", "Nb", "Nb", "Nb", "Nb", "Nb", "Nb", "Nb", "Nb", "N", "N", "N", "N", "N", "N", "N", "N", "N", "N", "N", "Nb", "Nb", "Nb", "Nb", "Nb", "Nb", "Nb", "Nb", "Nb", "Nb", "Nb", "N", "N", "N", "N", "N", "N", "N", "N", "N", "N", "N", "Nb", "Nb", "Nb", "Nb", "Nb", "Nb", "Nb", "Nb", "Nb", "Nb", "Nb"], "cartesian_positions_angstrom": [[7.779, 7.933, -17.838], [4.173, 3.756, -17.661], [1.235, 2.642, -17.79], [0.631, 10.971, -17.706], [7.177, 4.594, -17.752], [2.112, 5.748, -17.71], [6.382, 1.793, -17.71], [4.904, 6.806, -17.822], [5.552, 9.816, -17.752], [2.833, 8.915, -17.697], [3.398, 0.436, -17.67], [6.792, 11.249, -16.672], [5.483, 5.108, -16.612], [0.267, 6.191, -16.61], [1.046, 9.086, -16.5], [4.514, 1.97, -16.452], [3.137, 7.158, -16.428], [1.758, 1.07, -16.357], [6.291, 8.286, -16.376], [2.412, 3.951, -16.367], [7.718, 2.981, -16.253], [3.861, 10.288, -16.036], [7.333, 9.644, -15.388], [4.48, 8.45, -15.363], [0.628, 4.486, -15.346], [5.197, 0.271, -15.313], [2.06, 10.563, -15.25], [6.565, 6.399, -15.202], [5.858, 3.296, -15.212], [3.921, 5.519, -15.222], [7.87, 1.123, -15.137], [1.562, 7.484, -14.355], [2.764, 2.205, -14.301], [0.394, 10.785, -14.312], [6.183, 1.519, -14.195], [4.989, 6.98, -14.166], [4.415, 4.022, -14.218], [7.926, 5.62, -14.016], [3.932, 10.109, -12.268], [5.737, 8.473, -12.109], [1.978, 8.668, -12.088], [7.882, 9.934, -12.091], [2.138, 2.981, -11.988], [8.018, 4.246, -11.991], [6.098, 2.611, -11.903], [4.234, 4.255, -11.844], [2.017, 7.121, -10.127], [1.996, 1.4, -10.104], [6.07, 7.185, -10.017], [3.978, 11.252, -10.123], [8.016, 11.327, -10.057], [0.007, 5.714, -10.017], [5.998, 1.314, -9.889], [4.082, 5.803, -9.962], [1.997, 2.818, -8.06], [2.023, 8.494, -8.052], [6.035, 8.554, -8.001], [6.007, 2.852, -8.002], [3.996, 4.268, -8.037], [-0.001, 4.262, -8.033], [0.038, 9.931, -8.028], [4.004, 9.932, -8.032], [0.0, 0.0, -6.021], [6.021, 7.095, -6.021], [0.0, 5.676, -6.021], [6.021, 1.419, -6.021], [4.014, 0.0, -6.021], [2.007, 7.095, -6.021], [4.014, 5.676, -6.021], [2.007, 1.419, -6.021], [2.007, 2.838, -4.014], [0.0, 9.934, -4.014], [2.007, 8.514, -4.014], [0.0, 4.257, -4.014], [6.021, 2.838, -4.014], [4.014, 9.934, -4.014], [6.021, 8.514, -4.014], [4.014, 4.257, -4.014], [4.014, 5.676, -2.007], [2.007, 1.419, -2.007], [4.014, 0.0, -2.007], [2.007, 7.095, -2.007], [8.028, 5.676, -2.007], [6.021, 1.419, -2.007], [8.028, 0.0, -2.007], [6.021, 7.095, -2.007], [6.021, 8.514, 0.0], [4.014, 4.257, 0.0], [6.021, 2.838, 0.0], [4.014, 9.934, 0.0], [2.007, 8.514, 0.0], [0.0, 4.257, 0.0], [2.007, 2.838, 0.0], [0.0, 9.934, 0.0], [0.0, 0.0, 2.007], [6.021, 7.095, 2.007], [0.0, 5.676, 2.007], [6.021, 1.419, 2.007], [4.014, 0.0, 2.007], [2.007, 7.095, 2.007], [4.014, 5.676, 2.007], [2.007, 1.419, 2.007], [2.007, 2.838, 4.014], [0.0, 9.934, 4.014], [2.007, 8.514, 4.014], [0.0, 4.257, 4.014], [6.021, 2.838, 4.014], [4.014, 9.934, 4.014], [6.021, 8.514, 4.014], [4.014, 4.257, 4.014], [4.014, 5.676, 6.021], [2.007, 1.419, 6.021], [4.014, 0.0, 6.021], [2.007, 7.095, 6.021], [0.0, 5.676, 6.021], [6.021, 1.419, 6.021], [0.0, 0.0, 6.021], [6.021, 7.095, 6.021], [8.01, 9.822, 7.963], [4.022, 4.238, 8.053], [0.011, 4.281, 8.039], [3.994, 9.938, 8.062], [6.052, 2.881, 7.996], [1.997, 2.856, 8.03], [2.025, 8.483, 8.045], [5.953, 8.424, 8.094], [0.025, 0.235, 9.528], [4.106, 6.102, 9.591], [7.821, 5.667, 10.06], [6.009, 1.385, 10.019], [4.017, 11.271, 10.124], [1.933, 7.067, 10.065], [2.029, 1.468, 10.114], [6.008, 7.333, 10.257], [2.561, 8.185, 12.152], [7.327, 4.63, 12.291], [4.142, 10.083, 12.289], [1.595, 2.383, 12.372], [6.556, 1.409, 12.381], [7.823, 2.79, 13.023], [2.612, 3.706, 13.301], [7.119, 11.213, 13.323], [5.695, 4.817, 13.337], [1.234, 8.884, 13.305], [3.326, 6.914, 13.328], [0.4, 5.769, 13.405], [5.029, 1.786, 13.383], [1.946, 0.867, 13.429], [6.372, 7.943, 13.487], [3.853, 5.133, 14.104], [7.499, 9.358, 14.146], [2.499, 10.407, 14.357], [4.592, 8.347, 14.442], [5.246, 11.28, 14.468], [3.34, 2.04, 14.517], [1.512, 7.081, 14.503], [6.782, 6.295, 14.612], [0.961, 4.168, 14.674], [6.086, 3.12, 14.614], [0.262, 1.109, 14.654], [4.349, 3.647, 15.756], [0.73, 10.654, 15.678], [4.933, 6.553, 15.654], [2.253, 5.549, 15.787], [2.814, 8.594, 15.756], [5.928, 9.699, 15.762], [7.995, 7.769, 15.819], [3.549, 0.315, 15.845], [6.5, 1.326, 15.877], [1.549, 2.404, 15.8], [7.194, 4.488, 15.893], [1.78, 0.706, 17.095], [7.158, 11.034, 17.117], [4.092, 9.905, 16.935], [2.542, 3.801, 17.024], [7.831, 2.762, 17.071], [4.756, 1.784, 16.931], [3.453, 6.97, 17.114], [0.392, 5.891, 16.928], [5.506, 5.016, 17.128], [1.201, 9.101, 17.126], [6.163, 7.903, 16.972], [2.518, 10.438, 18.382], [7.37, 9.226, 18.34], [4.574, 8.399, 18.457], [3.118, 2.084, 18.397], [0.079, 1.063, 18.464], [5.323, 11.41, 18.268], [3.701, 5.124, 18.368], [0.862, 4.291, 18.389], [5.954, 3.126, 18.199], [1.587, 7.216, 18.244], [6.807, 6.331, 18.405], [1.31, 2.467, 19.501], [6.364, 1.547, 19.687], [3.729, 0.356, 19.722], [2.104, 5.679, 19.746], [7.045, 4.456, 19.59], [4.39, 3.521, 19.723], [2.702, 8.605, 19.585], [8.052, 7.661, 19.701], [4.939, 6.554, 19.542], [0.654, 10.6, 19.54], [5.776, 9.799, 19.757], [1.874, 0.753, 20.864], [7.068, 11.2, 20.892], [3.948, 9.889, 20.951], [2.491, 3.765, 20.84], [7.719, 2.817, 20.969], [4.66, 1.772, 21.025], [3.355, 7.024, 21.024], [0.23, 5.838, 20.85], [5.488, 5.016, 20.993], [1.114, 9.077, 21.052], [6.185, 7.94, 20.879], [0.861, 4.343, 22.243], [5.886, 3.175, 22.132], [3.015, 2.18, 22.359], [1.467, 7.206, 22.155], [6.698, 6.323, 22.334], [3.669, 5.14, 22.169], [2.346, 10.48, 22.311], [7.293, 9.407, 22.199], [4.572, 8.325, 22.388], [0.201, 1.055, 22.288], [5.243, 11.323, 22.136]]}, "structure_relaxed_in_r2scan": {"lattice_angstrom": [[8.028, 0.0, 0.0], [0.0, 11.353, 0.0], [1.605, -5.501, 41.218]], "species": ["N", "N", "N", "N", "N", "N", "N", "N", "N", "N", "N", "Nb", "Nb", "Nb", "Nb", "Nb", "Nb", "Nb", "Nb", "Nb", "Nb", "Nb", "N", "N", "N", "N", "N", "N", "N", "N", "N", "As", "As", "Al", "Al", "Al", "Al", "Al", "As", "Al", "Al", "As", "Al", "As", "Al", "As", "As", "As", "As", "Al", "Al", "Al", "As", "Al", "Al", "Al", "Al", "Al", "As", "As", "As", "As", "Al", "As", "Al", "As", "Al", "As", "Al", "As", "Al", "As", "Al", "As", "Al", "As", "Al", "As", "Al", "As", "Al", "As", "Al", "As", "Al", "As", "Al", "As", "Al", "As", "Al", "As", "Al", "As", "Al", "As", "Al", "As", "Al", "As", "Al", "As", "Al", "As", "Al", "As", "Al", "As", "Al", "As", "Al", "As", "Al", "As", "Al", "As", "Al", "As", "As", "As", "As", "As", "Al", "Al", "Al", "Al", "Al", "Al", "Al", "As", "Al", "As", "As", "As", "Al", "Al", "As", "Al", "Al", "N", "N", "N", "N", "N", "N", "N", "N", "N", "N", "Nb", "Nb", "Nb", "Nb", "Nb", "Nb", "Nb", "Nb", "Nb", "Nb", "Nb", "N", "N", "N", "N", "N", "N", "N", "N", "N", "N", "N", "Nb", "Nb", "Nb", "Nb", "Nb", "Nb", "Nb", "Nb", "Nb", "Nb", "Nb", "N", "N", "N", "N", "N", "N", "N", "N", "N", "N", "N", "Nb", "Nb", "Nb", "Nb", "Nb", "Nb", "Nb", "Nb", "Nb", "Nb", "Nb", "N", "N", "N", "N", "N", "N", "N", "N", "N", "N", "N", "Nb", "Nb", "Nb", "Nb", "Nb", "Nb", "Nb", "Nb", "Nb", "Nb", "Nb"], "cartesian_positions_angstrom": [[7.725, 7.969, -17.897], [4.122, 3.82, -17.7], [1.236, 2.73, -17.796], [0.582, 10.963, -17.68], [7.206, 4.668, -17.726], [2.081, 5.722, -17.714], [6.362, 1.808, -17.753], [4.896, 6.836, -17.788], [5.493, 9.863, -17.687], [2.802, 8.958, -17.676], [3.402, 0.49, -17.695], [6.743, 11.252, -16.678], [5.465, 5.082, -16.634], [0.243, 6.235, -16.545], [1.01, 9.048, -16.507], [4.505, 2.006, -16.511], [3.119, 7.113, -16.481], [1.722, 1.1, -16.366], [6.294, 8.273, -16.411], [2.418, 3.952, -16.296], [7.718, 2.892, -16.314], [3.843, 10.255, -15.948], [7.307, 9.65, -15.384], [4.446, 8.44, -15.355], [0.588, 4.443, -15.384], [5.155, 0.288, -15.326], [2.043, 10.54, -15.251], [6.536, 6.388, -15.211], [5.834, 3.283, -15.235], [3.921, 5.496, -15.203], [7.837, 1.108, -15.11], [1.514, 7.452, -14.388], [2.764, 2.194, -14.297], [0.385, 10.774, -14.316], [6.152, 1.546, -14.219], [4.966, 6.97, -14.194], [4.407, 4.001, -14.191], [7.895, 5.541, -14.036], [3.925, 10.109, -12.272], [5.718, 8.46, -12.118], [1.985, 8.645, -12.104], [7.885, 9.902, -12.089], [2.134, 2.97, -12.004], [8.006, 4.234, -11.986], [6.068, 2.613, -11.889], [4.215, 4.251, -11.816], [2.012, 7.119, -10.122], [1.995, 1.403, -10.096], [6.064, 7.185, -10.014], [3.968, 11.248, -10.13], [8.025, 11.312, -10.066], [0.0, 5.714, -10.018], [5.998, 1.292, -9.888], [4.077, 5.802, -9.949], [1.992, 2.82, -8.065], [2.018, 8.494, -8.056], [6.03, 8.558, -8.008], [6.009, 2.845, -8.014], [3.996, 4.262, -8.025], [-0.005, 4.26, -8.029], [0.035, 9.932, -8.022], [3.998, 9.936, -8.027], [0.0, 0.0, -6.021], [6.021, 7.095, -6.021], [0.0, 5.676, -6.021], [6.021, 1.419, -6.021], [4.014, 0.0, -6.021], [2.007, 7.095, -6.021], [4.014, 5.676, -6.021], [2.007, 1.419, -6.021], [2.007, 2.838, -4.014], [0.0, 9.934, -4.014], [2.007, 8.514, -4.014], [0.0, 4.257, -4.014], [6.021, 2.838, -4.014], [4.014, 9.934, -4.014], [6.021, 8.514, -4.014], [4.014, 4.257, -4.014], [4.014, 5.676, -2.007], [2.007, 1.419, -2.007], [4.014, 0.0, -2.007], [2.007, 7.095, -2.007], [8.028, 5.676, -2.007], [6.021, 1.419, -2.007], [8.028, 0.0, -2.007], [6.021, 7.095, -2.007], [6.021, 8.514, 0.0], [4.014, 4.257, 0.0], [6.021, 2.838, 0.0], [4.014, 9.934, 0.0], [2.007, 8.514, 0.0], [0.0, 4.257, 0.0], [2.007, 2.838, 0.0], [0.0, 9.934, 0.0], [0.0, 0.0, 2.007], [6.021, 7.095, 2.007], [0.0, 5.676, 2.007], [6.021, 1.419, 2.007], [4.014, 0.0, 2.007], [2.007, 7.095, 2.007], [4.014, 5.676, 2.007], [2.007, 1.419, 2.007], [2.007, 2.838, 4.014], [0.0, 9.934, 4.014], [2.007, 8.514, 4.014], [0.0, 4.257, 4.014], [6.021, 2.838, 4.014], [4.014, 9.934, 4.014], [6.021, 8.514, 4.014], [4.014, 4.257, 4.014], [4.014, 5.676, 6.021], [2.007, 1.419, 6.021], [4.014, 0.0, 6.021], [2.007, 7.095, 6.021], [0.0, 5.676, 6.021], [6.021, 1.419, 6.021], [0.0, 0.0, 6.021], [6.021, 7.095, 6.021], [8.021, 9.823, 7.967], [4.025, 4.235, 8.062], [0.02, 4.282, 8.021], [4.006, 9.957, 8.057], [6.067, 2.87, 8.013], [1.994, 2.846, 8.034], [2.046, 8.483, 8.052], [5.956, 8.435, 8.094], [0.034, 0.213, 9.575], [4.106, 6.08, 9.643], [7.824, 5.652, 10.058], [6.025, 1.387, 10.029], [4.026, 11.273, 10.143], [1.932, 7.065, 10.065], [2.035, 1.46, 10.108], [6.02, 7.323, 10.239], [2.612, 8.198, 12.148], [7.35, 4.62, 12.331], [4.186, 10.068, 12.276], [1.635, 2.402, 12.382], [6.619, 1.418, 12.398], [7.863, 2.796, 12.999], [2.685, 3.722, 13.246], [7.2, 11.185, 13.265], [5.729, 4.822, 13.36], [1.31, 8.884, 13.305], [3.382, 6.91, 13.284], [0.42, 5.785, 13.39], [5.112, 1.755, 13.411], [2.009, 0.892, 13.4], [6.428, 7.965, 13.481], [3.823, 5.129, 14.065], [7.578, 9.358, 14.097], [2.532, 10.466, 14.33], [4.672, 8.366, 14.402], [5.272, 11.225, 14.447], [3.407, 2.069, 14.608], [1.58, 7.05, 14.528], [6.842, 6.273, 14.676], [1.083, 4.26, 14.689], [6.048, 3.152, 14.612], [0.363, 0.976, 14.686], [4.459, 3.703, 15.736], [0.759, 10.55, 15.675], [5.044, 6.598, 15.681], [2.432, 5.586, 15.754], [2.962, 8.609, 15.758], [5.986, 9.69, 15.745], [8.087, 7.791, 15.763], [3.613, 0.301, 15.847], [6.59, 1.336, 15.829], [1.5, 2.454, 15.744], [7.294, 4.417, 15.871], [1.797, 0.726, 17.025], [7.241, 11.072, 17.122], [4.174, 9.959, 16.994], [2.732, 3.812, 16.896], [7.901, 2.7, 17.168], [4.846, 1.807, 16.898], [3.594, 6.91, 17.135], [0.524, 5.9, 16.868], [5.597, 5.027, 17.136], [1.334, 9.072, 17.086], [6.329, 7.942, 16.911], [2.552, 10.452, 18.356], [7.486, 9.269, 18.314], [4.694, 8.389, 18.399], [3.141, 2.058, 18.343], [0.205, 0.98, 18.527], [5.406, 11.417, 18.271], [3.836, 5.06, 18.393], [1.048, 4.245, 18.282], [6.029, 3.131, 18.182], [1.698, 7.179, 18.275], [6.908, 6.295, 18.346], [1.332, 2.476, 19.527], [6.447, 1.559, 19.677], [3.807, 0.344, 19.689], [2.27, 5.552, 19.741], [7.234, 4.384, 19.551], [4.443, 3.349, 19.688], [2.796, 8.595, 19.568], [8.102, 7.703, 19.658], [5.047, 6.562, 19.495], [0.787, 10.49, 19.592], [5.841, 9.74, 19.763], [1.952, 0.719, 20.85], [7.153, 11.145, 20.805], [4.038, 9.853, 20.955], [2.606, 3.699, 20.896], [7.776, 2.741, 20.991], [4.786, 1.691, 21.083], [3.474, 6.962, 20.959], [0.38, 5.842, 20.739], [5.558, 4.896, 20.892], [1.257, 8.96, 21.075], [6.274, 7.88, 20.938], [0.89, 4.285, 22.183], [6.002, 3.129, 22.147], [3.088, 2.023, 22.353], [1.62, 7.093, 22.131], [6.852, 6.145, 22.259], [3.756, 5.11, 22.175], [2.416, 10.478, 22.243], [7.456, 9.38, 22.166], [4.623, 8.219, 22.396], [0.24, 0.923, 22.241], [5.37, 11.223, 22.087]]}}, {"contact_face": "(111)", "contact_strains_percent": [5.1, 2.9], "area_angstrom2": 91.1, "formula": "Al52As50N55Nb50", "electron_barrier_eV": 0.44, "hole_barrier_eV": 1.56, "interface_energy_J_per_m2": 1.07, "rough_electron_barriers_at_the_semiconductors_upper_and_lower_faces_from_the_field_in_its_middle_eV": [0.81, 0.06], "k_mesh": [6, 2, 1], "largest_force_eV_per_angstrom": 0.121, "relaxation_settled": true, "thickest_mixed_layer_angstrom": 0.0, "contact_atoms": 105, "contact_atoms_over_3.6_angstrom_from_the_semiconductors": 69, "structure_from_the_learned_potential": {"lattice_angstrom": [[0.0, 5.676, 0.0], [-16.055, 0.0, 0.0], [2.441, 0.496, 38.567]], "species": ["N", "N", "N", "N", "N", "N", "N", "N", "N", "N", "Nb", "Nb", "Nb", "Nb", "Nb", "Nb", "Nb", "Nb", "Nb", "Nb", "N", "N", "N", "N", "N", "N", "N", "N", "Al", "Al", "As", "As", "Al", "Al", "As", "As", "As", "Al", "Al", "As", "As", "Al", "Al", "Al", "Al", "As", "As", "Al", "Al", "As", "As", "Al", "As", "Al", "As", "Al", "As", "Al", "As", "Al", "As", "Al", "As", "Al", "As", "Al", "As", "Al", "As", "Al", "As", "Al", "As", "Al", "As", "Al", "As", "Al", "As", "Al", "As", "Al", "As", "Al", "As", "Al", "As", "Al", "As", "Al", "As", "Al", "As", "Al", "As", "Al", "As", "Al", "As", "Al", "As", "Al", "As", "Al", "As", "Al", "As", "As", "As", "As", "As", "Al", "Al", "Al", "Al", "As", "As", "Al", "Al", "Al", "Al", "As", "As", "Al", "Al", "Al", "Al", "As", "As", "As", "N", "N", "N", "N", "N", "N", "N", "Nb", "Nb", "Nb", "Nb", "Nb", "Nb", "Nb", "Nb", "Nb", "Nb", "N", "N", "N", "N", "N", "N", "N", "N", "N", "N", "Nb", "Nb", "Nb", "Nb", "Nb", "Nb", "Nb", "Nb", "Nb", "Nb", "N", "N", "N", "N", "N", "N", "N", "N", "N", "N", "Nb", "Nb", "Nb", "Nb", "Nb", "Nb", "Nb", "Nb", "Nb", "Nb", "N", "N", "N", "N", "N", "N", "N", "N", "N", "N", "Nb", "Nb", "Nb", "Nb", "Nb", "Nb", "Nb", "Nb", "Nb", "Nb"], "cartesian_positions_angstrom": [[-14.411, 2.494, -15.74], [-1.639, 2.518, -15.76], [-4.736, 2.539, -15.624], [-16.056, 5.526, -15.616], [-12.894, 5.549, -15.651], [-11.294, 2.555, -15.669], [-3.177, 5.554, -15.661], [-7.997, 2.709, -15.677], [-6.362, 5.693, -15.62], [-9.628, 5.687, -15.647], [0.006, 3.475, -14.622], [-6.381, 3.687, -14.538], [-9.642, 3.69, -14.553], [-3.161, 3.556, -14.506], [-12.881, 3.555, -14.505], [-11.348, 0.746, -14.311], [-4.679, 0.724, -14.292], [-1.607, 0.294, -14.256], [-14.44, 0.298, -14.259], [-8.004, 0.768, -14.29], [-6.398, 1.753, -13.401], [-9.636, 1.752, -13.421], [-13.031, 1.643, -13.392], [-3.002, 1.64, -13.388], [-8.016, 4.639, -13.378], [-14.549, 4.187, -13.241], [-1.49, 4.182, -13.245], [0.007, 1.656, -13.188], [-14.449, 2.463, -12.428], [-1.59, 2.462, -12.427], [-4.545, 4.499, -12.414], [-11.479, 4.513, -12.437], [-6.098, 2.655, -11.835], [-9.937, 2.66, -11.856], [-8.017, 4.11, -11.56], [-14.013, 1.467, -10.171], [-2.031, 1.472, -10.17], [-4.02, 5.61, -10.197], [-12.021, 5.608, -10.21], [-5.944, 1.368, -9.845], [-10.103, 1.374, -9.86], [-8.026, 5.78, -9.832], [-16.051, 0.29, -9.664], [-13.995, 2.806, -8.053], [-2.051, 2.807, -8.049], [-12.072, 4.292, -8.109], [-3.976, 4.29, -8.103], [-5.973, 2.88, -7.948], [-10.08, 2.877, -7.953], [-16.05, 4.187, -8.055], [-8.027, 4.215, -7.983], [-12.041, 0.0, -6.021], [-14.048, 1.419, -6.021], [-8.028, 0.0, -6.021], [-10.034, 1.419, -6.021], [-4.014, 0.0, -6.021], [-6.021, 1.419, -6.021], [0.0, 0.0, -6.021], [-2.007, 1.419, -6.021], [-10.034, 2.838, -4.014], [-12.041, 4.257, -4.014], [-6.021, 2.838, -4.014], [-8.028, 4.257, -4.014], [-2.007, 2.838, -4.014], [-4.014, 4.257, -4.014], [-14.048, 2.838, -4.014], [0.0, 4.257, -4.014], [-8.028, 0.0, -2.007], [-10.034, 1.419, -2.007], [-4.014, 0.0, -2.007], [-6.021, 1.419, -2.007], [0.0, 0.0, -2.007], [-2.007, 1.419, -2.007], [-12.041, 0.0, -2.007], [-14.048, 1.419, -2.007], [-6.021, 2.838, 0.0], [-8.028, 4.257, 0.0], [-2.007, 2.838, 0.0], [-4.014, 4.257, 0.0], [-14.048, 2.838, 0.0], [0.0, 4.257, 0.0], [-10.034, 2.838, 0.0], [-12.041, 4.257, 0.0], [-4.014, 0.0, 2.007], [-6.021, 1.419, 2.007], [0.0, 0.0, 2.007], [-2.007, 1.419, 2.007], [-12.041, 0.0, 2.007], [-14.048, 1.419, 2.007], [-8.028, 0.0, 2.007], [-10.034, 1.419, 2.007], [-2.007, 2.838, 4.014], [-4.014, 4.257, 4.014], [-14.048, 2.838, 4.014], [0.0, 4.257, 4.014], [-10.034, 2.838, 4.014], [-12.041, 4.257, 4.014], [-6.021, 2.838, 4.014], [-8.028, 4.257, 4.014], [0.0, 0.0, 6.021], [-2.007, 1.419, 6.021], [-12.041, 0.0, 6.021], [-14.048, 1.419, 6.021], [-8.028, 0.0, 6.021], [-10.034, 1.419, 6.021], [-4.014, 0.0, 6.021], [-6.021, 1.419, 6.021], [-4.007, 4.199, 8.006], [-12.039, 4.297, 8.053], [-8.063, 4.223, 8.074], [-16.017, 4.319, 8.088], [-1.955, 2.875, 7.968], [-6.039, 2.844, 7.969], [-14.034, 2.856, 8.023], [-10.085, 2.784, 8.084], [-5.985, 1.315, 9.871], [-2.044, 1.355, 9.883], [-3.996, 5.582, 9.992], [-8.037, 5.651, 10.075], [-16.011, 5.788, 10.106], [-12.295, 5.629, 10.153], [-10.111, 1.359, 10.162], [-14.076, 1.691, 10.187], [-13.67, 3.873, 11.585], [-5.717, 2.609, 11.854], [-2.144, 2.594, 11.909], [-9.459, 2.728, 12.118], [-7.493, 4.272, 12.179], [-0.326, 4.286, 12.195], [-3.923, 4.294, 12.215], [-10.418, 3.923, 13.278], [-5.596, 1.394, 13.222], [-8.909, 1.358, 13.319], [-2.237, 1.39, 13.306], [-13.461, 3.98, 13.422], [-11.986, 1.163, 13.501], [-15.077, 1.304, 13.47], [-11.801, 4.978, 14.291], [-13.5, 2.117, 14.268], [-2.07, 5.17, 14.21], [-8.941, 5.214, 14.313], [-5.573, 5.376, 14.294], [-15.151, 5.05, 14.422], [-0.574, 2.276, 14.274], [-7.237, 2.13, 14.44], [-3.943, 2.206, 14.424], [-10.411, 2.15, 14.615], [-3.874, 0.257, 15.437], [-5.656, 3.309, 15.447], [-7.174, 0.245, 15.566], [-2.303, 3.246, 15.501], [-0.772, 0.534, 15.594], [-8.686, 3.248, 15.62], [-15.119, 3.116, 15.676], [-13.562, 0.354, 15.687], [-12.064, 3.171, 15.732], [-10.451, 0.293, 15.739], [-10.338, 4.079, 16.735], [-8.754, 1.282, 16.7], [-13.666, 4.236, 16.844], [-11.992, 1.288, 17.028], [-0.711, 4.229, 16.596], [-15.198, 1.246, 16.942], [-3.975, 4.043, 16.625], [-2.469, 1.368, 16.796], [-7.118, 4.084, 16.949], [-5.488, 1.378, 16.618], [-8.81, 5.109, 18.044], [-7.131, 2.115, 18.007], [-11.943, 4.936, 18.085], [-10.228, 2.288, 18.08], [-15.318, 4.98, 18.108], [-13.643, 2.312, 18.089], [-2.36, 5.033, 17.963], [-0.825, 2.375, 17.927], [-5.447, 5.177, 17.945], [-4.071, 2.384, 18.051], [-11.958, 3.029, 19.324], [-10.465, 0.435, 19.267], [-15.307, 3.064, 19.324], [-13.61, 0.32, 19.117], [-2.356, 3.103, 19.319], [-0.793, 0.474, 19.183], [-5.715, 3.311, 19.26], [-3.862, 0.487, 19.144], [-8.62, 3.222, 19.331], [-7.126, 0.218, 19.21], [-10.35, 4.178, 20.478], [-8.728, 1.22, 20.461], [-13.627, 4.142, 20.435], [-12.088, 1.108, 20.53], [-0.811, 4.24, 20.464], [-15.182, 1.129, 20.489], [-3.991, 4.256, 20.431], [-2.396, 1.159, 20.547], [-7.149, 4.303, 20.615], [-5.548, 1.339, 20.455], [-13.608, 2.262, 21.598], [-12.017, 4.964, 21.839], [-0.765, 2.245, 21.537], [-15.213, 4.988, 21.834], [-3.88, 2.376, 21.664], [-2.42, 5.006, 21.88], [-7.21, 2.366, 21.643], [-5.524, 5.156, 21.881], [-10.434, 2.226, 21.548], [-8.774, 5.061, 21.914]]}, "structure_relaxed_in_r2scan": {"lattice_angstrom": [[0.0, 5.676, 0.0], [-16.055, 0.0, 0.0], [2.465, 0.616, 38.573]], "species": ["N", "N", "N", "N", "N", "N", "N", "N", "N", "N", "Nb", "Nb", "Nb", "Nb", "Nb", "Nb", "Nb", "Nb", "Nb", "Nb", "N", "N", "N", "N", "N", "N", "N", "N", "Al", "Al", "As", "As", "Al", "Al", "As", "As", "As", "Al", "Al", "As", "As", "Al", "Al", "Al", "Al", "As", "As", "Al", "Al", "As", "As", "Al", "As", "Al", "As", "Al", "As", "Al", "As", "Al", "As", "Al", "As", "Al", "As", "Al", "As", "Al", "As", "Al", "As", "Al", "As", "Al", "As", "Al", "As", "Al", "As", "Al", "As", "Al", "As", "Al", "As", "Al", "As", "Al", "As", "Al", "As", "Al", "As", "Al", "As", "Al", "As", "Al", "As", "Al", "As", "Al", "As", "Al", "As", "Al", "As", "As", "As", "As", "As", "Al", "Al", "Al", "Al", "As", "As", "Al", "Al", "Al", "Al", "As", "As", "Al", "Al", "Al", "Al", "As", "As", "As", "N", "N", "N", "N", "N", "N", "N", "Nb", "Nb", "Nb", "Nb", "Nb", "Nb", "Nb", "Nb", "Nb", "Nb", "N", "N", "N", "N", "N", "N", "N", "N", "N", "N", "Nb", "Nb", "Nb", "Nb", "Nb", "Nb", "Nb", "Nb", "Nb", "Nb", "N", "N", "N", "N", "N", "N", "N", "N", "N", "N", "Nb", "Nb", "Nb", "Nb", "Nb", "Nb", "Nb", "Nb", "Nb", "Nb", "N", "N", "N", "N", "N", "N", "N", "N", "N", "N", "Nb", "Nb", "Nb", "Nb", "Nb", "Nb", "Nb", "Nb", "Nb", "Nb"], "cartesian_positions_angstrom": [[-14.408, 2.505, -15.687], [-1.625, 2.47, -15.71], [-4.769, 2.495, -15.636], [-16.017, 5.523, -15.587], [-12.828, 5.578, -15.612], [-11.262, 2.491, -15.671], [-3.183, 5.54, -15.629], [-7.979, 2.542, -15.739], [-6.406, 5.705, -15.63], [-9.592, 5.684, -15.676], [-0.0, 3.472, -14.651], [-6.501, 3.673, -14.607], [-9.537, 3.663, -14.669], [-3.189, 3.538, -14.518], [-12.791, 3.572, -14.486], [-11.453, 0.806, -14.23], [-4.599, 0.752, -14.263], [-1.58, 0.235, -14.252], [-14.43, 0.229, -14.21], [-7.994, 0.838, -14.296], [-6.41, 1.745, -13.378], [-9.622, 1.74, -13.411], [-13.028, 1.618, -13.306], [-3.004, 1.587, -13.334], [-8.021, 4.665, -13.386], [-14.535, 4.182, -13.204], [-1.501, 4.163, -13.221], [0.013, 1.639, -13.169], [-14.464, 2.464, -12.424], [-1.581, 2.442, -12.432], [-4.568, 4.48, -12.406], [-11.445, 4.504, -12.395], [-6.1, 2.66, -11.83], [-9.929, 2.656, -11.856], [-8.02, 4.104, -11.578], [-14.019, 1.484, -10.15], [-2.037, 1.482, -10.154], [-4.019, 5.606, -10.236], [-12.036, 5.605, -10.228], [-5.948, 1.358, -9.839], [-10.108, 1.368, -9.851], [-8.032, 5.776, -9.856], [-16.055, 0.302, -9.692], [-14.004, 2.819, -8.05], [-2.051, 2.817, -8.052], [-12.076, 4.301, -8.095], [-3.977, 4.301, -8.101], [-5.973, 2.881, -7.966], [-10.08, 2.88, -7.969], [-16.056, 4.208, -8.052], [-8.027, 4.222, -7.973], [-12.041, 0.0, -6.021], [-14.048, 1.419, -6.021], [-8.028, 0.0, -6.021], [-10.034, 1.419, -6.021], [-4.014, 0.0, -6.021], [-6.021, 1.419, -6.021], [0.0, 0.0, -6.021], [-2.007, 1.419, -6.021], [-10.034, 2.838, -4.014], [-12.041, 4.257, -4.014], [-6.021, 2.838, -4.014], [-8.028, 4.257, -4.014], [-2.007, 2.838, -4.014], [-4.014, 4.257, -4.014], [-14.048, 2.838, -4.014], [0.0, 4.257, -4.014], [-8.028, 0.0, -2.007], [-10.034, 1.419, -2.007], [-4.014, 0.0, -2.007], [-6.021, 1.419, -2.007], [0.0, 0.0, -2.007], [-2.007, 1.419, -2.007], [-12.041, 0.0, -2.007], [-14.048, 1.419, -2.007], [-6.021, 2.838, 0.0], [-8.028, 4.257, 0.0], [-2.007, 2.838, 0.0], [-4.014, 4.257, 0.0], [-14.048, 2.838, 0.0], [0.0, 4.257, 0.0], [-10.034, 2.838, 0.0], [-12.041, 4.257, 0.0], [-4.014, 0.0, 2.007], [-6.021, 1.419, 2.007], [0.0, 0.0, 2.007], [-2.007, 1.419, 2.007], [-12.041, 0.0, 2.007], [-14.048, 1.419, 2.007], [-8.028, 0.0, 2.007], [-10.034, 1.419, 2.007], [-2.007, 2.838, 4.014], [-4.014, 4.257, 4.014], [-14.048, 2.838, 4.014], [0.0, 4.257, 4.014], [-10.034, 2.838, 4.014], [-12.041, 4.257, 4.014], [-6.021, 2.838, 4.014], [-8.028, 4.257, 4.014], [0.0, 0.0, 6.021], [-2.007, 1.419, 6.021], [-12.041, 0.0, 6.021], [-14.048, 1.419, 6.021], [-8.028, 0.0, 6.021], [-10.034, 1.419, 6.021], [-4.014, 0.0, 6.021], [-6.021, 1.419, 6.021], [-4.011, 4.212, 8.004], [-12.026, 4.307, 8.036], [-8.064, 4.223, 8.065], [-16.018, 4.32, 8.064], [-1.964, 2.884, 7.971], [-6.034, 2.84, 7.994], [-14.024, 2.874, 8.02], [-10.082, 2.775, 8.104], [-5.983, 1.311, 9.887], [-2.037, 1.35, 9.849], [-3.991, 5.575, 10.029], [-8.032, 5.646, 10.092], [-15.995, 5.808, 10.082], [-12.323, 5.66, 10.145], [-10.115, 1.344, 10.17], [-14.082, 1.728, 10.17], [-13.757, 3.904, 11.546], [-5.69, 2.622, 11.87], [-2.12, 2.614, 11.865], [-9.457, 2.752, 12.122], [-7.501, 4.239, 12.131], [-0.319, 4.341, 12.126], [-3.903, 4.276, 12.207], [-10.382, 3.968, 13.275], [-5.565, 1.472, 13.289], [-8.867, 1.4, 13.321], [-2.203, 1.444, 13.286], [-13.419, 4.018, 13.362], [-11.969, 1.218, 13.443], [-15.05, 1.409, 13.435], [-11.803, 5.09, 14.138], [-13.529, 2.191, 14.262], [-1.943, 5.268, 14.161], [-8.922, 5.308, 14.247], [-5.529, 5.495, 14.432], [-15.179, 5.049, 14.367], [-0.54, 2.459, 14.224], [-7.216, 2.248, 14.502], [-3.851, 2.264, 14.495], [-10.401, 2.174, 14.688], [-3.792, 0.288, 15.486], [-5.616, 3.408, 15.551], [-7.235, 0.295, 15.522], [-2.126, 3.33, 15.523], [-0.689, 0.589, 15.55], [-8.644, 3.312, 15.656], [-15.087, 3.165, 15.674], [-13.537, 0.34, 15.619], [-12.047, 3.254, 15.705], [-10.485, 0.172, 15.674], [-10.323, 3.929, 16.767], [-8.816, 1.288, 16.694], [-13.628, 4.318, 16.841], [-11.968, 1.277, 16.97], [-0.572, 4.338, 16.685], [-15.184, 1.204, 16.915], [-3.822, 3.986, 16.62], [-2.378, 1.392, 16.748], [-7.087, 4.164, 17.111], [-5.518, 1.415, 16.613], [-8.822, 5.141, 18.071], [-7.141, 2.222, 18.001], [-11.925, 4.953, 18.078], [-10.298, 2.331, 18.133], [-15.202, 4.974, 18.158], [-13.614, 2.329, 18.056], [-2.287, 5.083, 17.964], [-0.725, 2.362, 18.009], [-5.401, 5.23, 17.999], [-3.974, 2.406, 18.018], [-12.008, 3.139, 19.441], [-10.454, 0.444, 19.164], [-15.195, 3.145, 19.493], [-13.571, 0.355, 19.1], [-2.289, 3.186, 19.396], [-0.674, 0.429, 19.129], [-5.635, 3.346, 19.35], [-3.817, 0.52, 19.131], [-8.647, 3.269, 19.415], [-7.123, 0.385, 19.15], [-10.342, 4.282, 20.509], [-8.804, 1.257, 20.479], [-13.563, 4.278, 20.519], [-12.012, 1.138, 20.496], [-0.764, 4.313, 20.512], [-15.151, 1.155, 20.485], [-3.9, 4.352, 20.443], [-2.266, 1.179, 20.48], [-7.14, 4.455, 20.537], [-5.495, 1.345, 20.44], [-13.568, 2.283, 21.537], [-11.925, 5.097, 21.921], [-0.713, 2.304, 21.507], [-15.187, 5.095, 21.889], [-3.811, 2.377, 21.541], [-2.404, 5.123, 21.976], [-7.198, 2.396, 21.538], [-5.496, 5.168, 21.889], [-10.476, 2.357, 21.545], [-8.713, 5.158, 21.955]]}}, {"contact_face": "(100)", "contact_strains_percent": [1.7, -4.1], "area_angstrom2": 113.9, "formula": "Al65As65N72Nb72", "electron_barrier_eV": 1.02, "hole_barrier_eV": 0.97, "interface_energy_J_per_m2": 1.63, "k_mesh": [4, 2, 1], "largest_force_eV_per_angstrom": 0.105, "relaxation_settled": true, "thickest_mixed_layer_angstrom": 0.0, "contact_atoms": 144, "contact_atoms_over_3.6_angstrom_from_the_semiconductors": 96, "structure_from_the_learned_potential": {"lattice_angstrom": [[-8.028, 5.676, 0.0], [-4.014, -11.353, 0.0], [-0.03, -6.618, 40.443]], "species": ["N", "N", "N", "N", "N", "N", "N", "N", "N", "N", "N", "N", "Nb", "Nb", "Nb", "Nb", "Nb", "Nb", "Nb", "Nb", "Nb", "Nb", "Nb", "Nb", "Nb", "Nb", "Nb", "Nb", "N", "N", "N", "Nb", "Nb", "Nb", "Nb", "N", "N", "Nb", "N", "Nb", "Nb", "N", "N", "N", "N", "N", "N", "Nb", "Al", "Al", "As", "Al", "Al", "As", "Al", "As", "As", "As", "As", "As", "As", "Al", "Al", "Al", "As", "As", "Al", "Al", "Al", "Al", "Al", "Al", "Al", "As", "As", "As", "As", "As", "Al", "As", "Al", "As", "Al", "As", "Al", "As", "Al", "As", "Al", "As", "Al", "As", "Al", "As", "Al", "As", "Al", "As", "Al", "As", "Al", "As", "Al", "As", "Al", "As", "Al", "As", "Al", "As", "Al", "As", "Al", "As", "Al", "As", "Al", "As", "Al", "As", "Al", "As", "Al", "As", "Al", "As", "Al", "As", "Al", "As", "Al", "As", "Al", "As", "Al", "As", "Al", "As", "Al", "As", "Al", "As", "Al", "As", "Al", "As", "Al", "As", "As", "As", "As", "As", "As", "Al", "Al", "Al", "Al", "Al", "Al", "Al", "As", "As", "Al", "Al", "Al", "As", "As", "As", "As", "As", "As", "As", "Al", "Al", "Al", "As", "Al", "Al", "Nb", "N", "N", "N", "N", "N", "N", "Nb", "Nb", "N", "Nb", "N", "N", "Nb", "Nb", "Nb", "Nb", "N", "N", "N", "Nb", "Nb", "Nb", "Nb", "Nb", "Nb", "Nb", "Nb", "Nb", "Nb", "Nb", "Nb", "Nb", "Nb", "Nb", "Nb", "N", "N", "N", "N", "N", "N", "N", "N", "N", "N", "N", "N", "Nb", "Nb", "Nb", "Nb", "Nb", "Nb", "Nb", "Nb", "Nb", "Nb", "Nb", "Nb", "N", "N", "N", "N", "N", "N", "N", "N", "N", "N", "N", "N", "Nb", "Nb", "Nb", "Nb", "Nb", "Nb", "Nb", "Nb", "Nb", "Nb", "Nb", "Nb", "N", "N", "N", "N", "N", "N", "N", "N", "N", "N", "N", "N"], "cartesian_positions_angstrom": [[-5.888, 2.786, -17.012], [-5.855, -6.661, -17.023], [-8.717, 3.781, -16.926], [-2.678, 1.896, -16.966], [-3.871, -1.002, -16.91], [-10.711, -1.89, -16.972], [-4.71, -3.787, -16.927], [-6.684, -0.006, -16.931], [-3.859, -10.448, -16.911], [-1.835, -4.781, -16.925], [-8.715, -5.674, -16.926], [-7.873, -2.901, -16.927], [-7.88, -7.657, -16.82], [-3.849, -5.736, -16.742], [-4.693, -8.454, -16.791], [-8.694, -0.93, -16.76], [-4.679, 0.997, -16.742], [-6.701, 4.773, -16.735], [-5.871, -1.996, -16.726], [-6.727, -4.708, -16.705], [-1.866, -0.092, -16.686], [-7.852, 1.815, -16.716], [-2.713, -2.806, -16.596], [-9.86, -3.844, -16.583], [-9.799, 0.926, -14.76], [-5.805, 2.749, -14.765], [-11.768, -4.814, -14.71], [-2.748, 1.861, -14.724], [-7.726, -7.597, -14.738], [-4.855, -8.511, -14.687], [-8.956, -0.975, -14.652], [-2.988, -7.524, -14.689], [-4.888, -3.845, -14.66], [-6.915, -0.098, -14.683], [-8.691, 3.843, -14.644], [-5.781, -1.892, -14.608], [-6.687, 4.694, -14.588], [-7.805, -2.78, -14.658], [-3.897, -5.676, -14.561], [-8.723, -5.74, -14.642], [-3.762, -0.942, -14.603], [-6.77, -4.853, -14.552], [-4.815, 0.893, -14.57], [-1.75, -0.004, -14.507], [-7.819, 1.841, -14.51], [-2.688, -2.884, -14.201], [-9.83, -3.782, -14.118], [-5.828, -6.741, -13.893], [-9.854, -3.055, -12.264], [-2.25, -2.69, -12.179], [-7.779, -1.629, -12.054], [-5.725, -3.006, -11.972], [-5.951, 3.035, -11.986], [-8.138, 4.243, -11.989], [-6.311, -8.644, -11.957], [-8.0, -6.67, -12.007], [-4.042, -7.385, -11.972], [-4.069, -1.189, -11.917], [-2.011, -4.333, -10.257], [-10.067, -4.26, -10.09], [-6.025, 1.478, -10.05], [-7.982, -0.03, -10.14], [-3.953, -5.8, -10.066], [-0.074, 0.026, -10.061], [-5.899, -4.329, -9.93], [-2.069, 1.449, -9.898], [-7.994, -5.56, -9.902], [-4.054, 0.067, -9.893], [-1.996, -2.91, -8.121], [-10.012, -2.844, -8.052], [-6.063, 2.854, -8.016], [-5.992, -2.827, -8.001], [-6.022, -8.444, -7.952], [-8.006, -1.402, -8.074], [-8.06, 4.275, -8.049], [-3.974, -7.112, -8.006], [-8.058, -7.089, -8.009], [-3.987, -1.45, -7.99], [-4.014, 0.0, -6.021], [-6.021, -4.257, -6.021], [-8.028, -5.676, -6.021], [-6.021, 1.419, -6.021], [0.0, 0.0, -6.021], [-2.007, -4.257, -6.021], [-4.014, -5.676, -6.021], [-6.021, -9.934, -6.021], [-8.028, 0.0, -6.021], [-10.034, -4.257, -6.021], [-6.021, -8.514, -4.014], [-4.014, -1.419, -4.014], [-6.021, -2.838, -4.014], [-8.028, -7.095, -4.014], [-10.034, -2.838, -4.014], [-8.028, 4.257, -4.014], [-2.007, -2.838, -4.014], [-4.014, -7.095, -4.014], [-6.021, 2.838, -4.014], [-8.028, -1.419, -4.014], [-4.014, -5.676, -2.007], [-2.007, 1.419, -2.007], [-4.014, 0.0, -2.007], [-6.021, -4.257, -2.007], [-8.028, 0.0, -2.007], [-10.034, -4.257, -2.007], [0.0, 0.0, -2.007], [-2.007, -4.257, -2.007], [-8.028, -5.676, -2.007], [-6.021, 1.419, -2.007], [-2.007, -2.838, 0.0], [-4.014, -7.095, 0.0], [-6.021, -8.514, 0.0], [-4.014, -1.419, 0.0], [-6.021, 2.838, 0.0], [-8.028, -1.419, 0.0], [-10.034, -2.838, 0.0], [-8.028, 4.257, 0.0], [-6.021, -2.838, 0.0], [-8.028, -7.095, 0.0], [0.0, 0.0, 2.007], [-2.007, -4.257, 2.007], [-4.014, -5.676, 2.007], [-2.007, 1.419, 2.007], [-8.028, -5.676, 2.007], [-6.021, 1.419, 2.007], [-8.028, 0.0, 2.007], [-10.034, -4.257, 2.007], [-4.014, 0.0, 2.007], [-6.021, -4.257, 2.007], [-10.034, -2.838, 4.014], [-8.028, 4.257, 4.014], [-2.007, -2.838, 4.014], [-4.014, -7.095, 4.014], [-6.021, -2.838, 4.014], [-8.028, -7.095, 4.014], [-6.021, 2.838, 4.014], [-8.028, -1.419, 4.014], [-6.021, -8.514, 4.014], [-4.014, -1.419, 4.014], [-8.028, 0.0, 6.021], [-10.034, -4.257, 6.021], [0.0, 0.0, 6.021], [-2.007, -4.257, 6.021], [-4.014, 0.0, 6.021], [-6.021, -4.257, 6.021], [-8.028, -5.676, 6.021], [-6.021, 1.419, 6.021], [-4.014, -5.676, 6.021], [-2.007, 1.419, 6.021], [-8.018, 4.226, 7.998], [-4.046, -7.092, 7.996], [-7.984, -1.439, 8.001], [-8.074, -7.09, 8.048], [-4.008, -1.403, 8.069], [-10.036, -2.767, 7.952], [-1.995, -2.83, 8.001], [-6.065, -8.499, 8.016], [-6.004, -2.857, 8.056], [-6.026, 2.762, 8.12], [-8.074, 5.75, 9.896], [-3.991, -5.561, 9.897], [-10.103, -4.219, 9.905], [-1.898, -4.329, 9.926], [-8.114, -5.646, 10.053], [-7.98, -0.128, 10.064], [-3.985, -0.037, 10.14], [-2.03, 1.47, 10.047], [-6.06, -4.268, 10.1], [-6.034, 1.34, 10.256], [-8.098, 4.494, 11.917], [-8.074, -1.71, 11.979], [-3.994, -6.661, 12.009], [-8.146, -7.103, 11.983], [-5.961, -8.307, 11.96], [-10.349, -2.983, 11.978], [-1.723, -3.007, 11.966], [-3.775, -1.63, 12.055], [-6.274, 2.99, 12.172], [-5.853, -3.05, 12.257], [-9.861, -1.072, 13.9], [-5.822, -3.768, 14.116], [-6.705, 2.796, 14.195], [-3.802, 1.847, 14.486], [-9.782, -5.674, 14.515], [-4.825, -10.457, 14.56], [-2.769, -4.854, 14.539], [-7.775, 4.733, 14.594], [-4.716, -5.74, 14.632], [-7.921, -0.001, 14.587], [-3.796, -2.771, 14.64], [-6.691, -6.651, 14.574], [-1.771, -1.89, 14.591], [-8.701, -7.499, 14.636], [-8.933, 1.825, 14.651], [-2.901, -0.1, 14.68], [-7.024, -1.853, 14.685], [-4.952, -0.967, 14.658], [-8.888, -2.836, 14.711], [-3.738, -7.603, 14.761], [-10.799, -3.82, 14.735], [-7.753, -4.798, 14.705], [-5.824, -8.606, 14.741], [-5.741, 0.962, 14.756], [-5.834, -3.847, 16.578], [-6.764, 2.874, 16.584], [-3.835, 1.829, 16.706], [-9.899, -5.761, 16.693], [-1.866, -2.001, 16.712], [-6.76, -6.58, 16.724], [-2.757, -4.701, 16.689], [-4.732, -10.369, 16.735], [-4.716, -0.919, 16.766], [-8.746, -2.768, 16.822], [-7.882, -0.079, 16.76], [-3.876, -7.66, 16.862], [-3.87, -2.879, 16.899], [-4.741, -5.695, 16.911], [-5.853, 0.92, 16.922], [-7.877, -4.746, 16.902], [-2.702, -0.015, 16.923], [-8.75, 1.871, 16.907], [-6.719, -1.91, 16.93], [-7.886, 4.697, 16.911], [-10.755, -3.803, 16.986], [-8.764, -7.588, 16.93], [-9.87, -0.957, 17.006], [-5.897, -8.546, 16.967], [-3.748, -2.793, 19.188], [-8.754, 1.883, 19.217], [-5.782, 0.98, 19.254], [-4.822, -5.718, 19.225], [-9.722, -0.897, 19.236], [-6.885, -1.986, 19.194], [-5.702, -8.458, 19.195], [-10.881, -3.859, 19.27], [-7.776, -4.699, 19.205], [-2.847, -0.081, 19.226], [-7.798, 4.734, 19.217], [-8.851, -7.633, 19.213], [-3.72, 1.88, 19.005], [-4.88, -10.445, 19.0], [-9.778, -5.706, 18.981], [-4.899, -0.971, 19.015], [-1.739, -1.925, 18.942], [-6.813, 2.846, 18.87], [-5.751, -3.811, 18.898], [-2.795, -4.72, 18.993], [-7.716, -0.006, 19.0], [-6.854, -6.634, 18.985], [-3.666, -7.548, 19.073], [-8.917, -2.882, 19.042], [-2.785, -4.748, 21.209], [-7.879, -0.06, 21.223], [-4.726, -0.894, 21.222], [-3.878, -7.666, 21.25], [-8.761, -2.799, 21.24], [-5.912, -3.877, 21.182], [-4.725, -10.364, 21.222], [-9.925, -5.754, 21.221], [-6.75, -6.582, 21.204], [-1.865, -1.953, 21.195], [-6.768, 2.851, 21.187], [-3.912, 1.786, 21.225], [-2.705, 0.01, 21.445], [-7.912, 4.682, 21.454], [-8.754, -7.576, 21.428], [-3.89, -2.883, 21.374], [-8.784, 1.882, 21.42], [-5.902, 0.898, 21.543], [-4.744, -5.696, 21.455], [-9.9, -0.994, 21.491], [-6.729, -1.89, 21.427], [-5.914, -8.561, 21.423], [-10.746, -3.79, 21.546], [-7.929, -4.784, 21.437]]}, "structure_relaxed_in_r2scan": {"lattice_angstrom": [[-8.028, 5.676, 0.0], [-4.014, -11.353, 0.0], [0.004, -6.646, 40.41]], "species": ["N", "N", "N", "N", "N", "N", "N", "N", "N", "N", "N", "N", "Nb", "Nb", "Nb", "Nb", "Nb", "Nb", "Nb", "Nb", "Nb", "Nb", "Nb", "Nb", "Nb", "Nb", "Nb", "Nb", "N", "N", "N", "Nb", "Nb", "Nb", "Nb", "N", "N", "Nb", "N", "Nb", "Nb", "N", "N", "N", "N", "N", "N", "Nb", "Al", "Al", "As", "Al", "Al", "As", "Al", "As", "As", "As", "As", "As", "As", "Al", "Al", "Al", "As", "As", "Al", "Al", "Al", "Al", "Al", "Al", "Al", "As", "As", "As", "As", "As", "Al", "As", "Al", "As", "Al", "As", "Al", "As", "Al", "As", "Al", "As", "Al", "As", "Al", "As", "Al", "As", "Al", "As", "Al", "As", "Al", "As", "Al", "As", "Al", "As", "Al", "As", "Al", "As", "Al", "As", "Al", "As", "Al", "As", "Al", "As", "Al", "As", "Al", "As", "Al", "As", "Al", "As", "Al", "As", "Al", "As", "Al", "As", "Al", "As", "Al", "As", "Al", "As", "Al", "As", "Al", "As", "Al", "As", "Al", "As", "Al", "As", "As", "As", "As", "As", "As", "Al", "Al", "Al", "Al", "Al", "Al", "Al", "As", "As", "Al", "Al", "Al", "As", "As", "As", "As", "As", "As", "As", "Al", "Al", "Al", "As", "Al", "Al", "Nb", "N", "N", "N", "N", "N", "N", "Nb", "Nb", "N", "Nb", "N", "N", "Nb", "Nb", "Nb", "Nb", "N", "N", "N", "Nb", "Nb", "Nb", "Nb", "Nb", "Nb", "Nb", "Nb", "Nb", "Nb", "Nb", "Nb", "Nb", "Nb", "Nb", "Nb", "N", "N", "N", "N", "N", "N", "N", "N", "N", "N", "N", "N", "Nb", "Nb", "Nb", "Nb", "Nb", "Nb", "Nb", "Nb", "Nb", "Nb", "Nb", "Nb", "N", "N", "N", "N", "N", "N", "N", "N", "N", "N", "N", "N", "Nb", "Nb", "Nb", "Nb", "Nb", "Nb", "Nb", "Nb", "Nb", "Nb", "Nb", "Nb", "N", "N", "N", "N", "N", "N", "N", "N", "N", "N", "N", "N"], "cartesian_positions_angstrom": [[-5.898, 2.708, -17.005], [-5.879, -6.786, -16.962], [-8.748, 3.678, -16.921], [-2.702, 1.744, -16.955], [-3.91, -1.166, -16.88], [-10.719, -2.016, -16.967], [-4.703, -3.897, -16.905], [-6.69, -0.101, -16.916], [-3.938, -10.554, -16.897], [-1.857, -4.949, -16.926], [-8.766, -5.831, -16.893], [-7.922, -3.036, -16.922], [-7.88, -7.831, -16.834], [-3.894, -5.899, -16.794], [-4.697, -8.591, -16.772], [-8.667, -1.067, -16.781], [-4.715, 0.856, -16.721], [-6.793, 4.702, -16.802], [-5.922, -2.126, -16.81], [-6.743, -4.818, -16.738], [-1.949, -0.227, -16.692], [-7.898, 1.707, -16.773], [-2.671, -2.963, -16.623], [-9.912, -3.986, -16.664], [-9.718, 0.914, -14.781], [-5.834, 2.48, -14.714], [-11.744, -4.946, -14.695], [-2.754, 1.765, -14.685], [-7.768, -7.698, -14.769], [-4.948, -8.588, -14.691], [-9.047, -1.106, -14.702], [-3.054, -7.635, -14.735], [-5.05, -4.028, -14.656], [-7.011, -0.349, -14.64], [-8.728, 3.766, -14.684], [-5.816, -2.058, -14.656], [-6.657, 4.514, -14.709], [-7.92, -2.978, -14.69], [-3.964, -5.794, -14.646], [-8.764, -5.782, -14.658], [-3.749, -0.98, -14.623], [-6.821, -4.995, -14.548], [-4.862, 0.722, -14.517], [-1.729, -0.078, -14.489], [-7.788, 1.718, -14.514], [-2.67, -2.983, -14.15], [-9.912, -3.867, -13.948], [-5.903, -6.846, -13.868], [-9.896, -3.046, -12.194], [-2.238, -2.667, -12.179], [-7.8, -1.576, -12.113], [-5.752, -3.008, -12.019], [-5.929, 3.001, -12.023], [-8.083, 4.294, -12.045], [-6.343, -8.701, -11.898], [-7.984, -6.713, -11.999], [-4.106, -7.407, -11.958], [-4.084, -1.214, -11.942], [-1.998, -4.326, -10.274], [-10.048, -4.272, -10.058], [-6.048, 1.475, -10.055], [-7.984, -0.052, -10.139], [-3.979, -5.773, -10.083], [-0.057, 0.004, -10.059], [-5.906, -4.281, -9.935], [-2.073, 1.39, -9.875], [-7.96, -5.557, -9.907], [-4.087, 0.04, -9.91], [-1.998, -2.912, -8.13], [-10.028, -2.838, -8.041], [-6.058, 2.844, -8.028], [-5.999, -2.821, -7.997], [-6.02, -8.454, -7.964], [-8.02, -1.407, -8.062], [-8.058, 4.259, -8.045], [-3.988, -7.094, -8.015], [-8.052, -7.092, -8.004], [-3.989, -1.454, -7.989], [-4.014, 0.0, -6.021], [-6.021, -4.257, -6.021], [-8.028, -5.676, -6.021], [-6.021, 1.419, -6.021], [0.0, 0.0, -6.021], [-2.007, -4.257, -6.021], [-4.014, -5.676, -6.021], [-6.021, -9.934, -6.021], [-8.028, 0.0, -6.021], [-10.034, -4.257, -6.021], [-6.021, -8.514, -4.014], [-4.014, -1.419, -4.014], [-6.021, -2.838, -4.014], [-8.028, -7.095, -4.014], [-10.034, -2.838, -4.014], [-8.028, 4.257, -4.014], [-2.007, -2.838, -4.014], [-4.014, -7.095, -4.014], [-6.021, 2.838, -4.014], [-8.028, -1.419, -4.014], [-4.014, -5.676, -2.007], [-2.007, 1.419, -2.007], [-4.014, 0.0, -2.007], [-6.021, -4.257, -2.007], [-8.028, 0.0, -2.007], [-10.034, -4.257, -2.007], [0.0, 0.0, -2.007], [-2.007, -4.257, -2.007], [-8.028, -5.676, -2.007], [-6.021, 1.419, -2.007], [-2.007, -2.838, 0.0], [-4.014, -7.095, 0.0], [-6.021, -8.514, 0.0], [-4.014, -1.419, 0.0], [-6.021, 2.838, 0.0], [-8.028, -1.419, 0.0], [-10.034, -2.838, 0.0], [-8.028, 4.257, 0.0], [-6.021, -2.838, 0.0], [-8.028, -7.095, 0.0], [0.0, 0.0, 2.007], [-2.007, -4.257, 2.007], [-4.014, -5.676, 2.007], [-2.007, 1.419, 2.007], [-8.028, -5.676, 2.007], [-6.021, 1.419, 2.007], [-8.028, 0.0, 2.007], [-10.034, -4.257, 2.007], [-4.014, 0.0, 2.007], [-6.021, -4.257, 2.007], [-10.034, -2.838, 4.014], [-8.028, 4.257, 4.014], [-2.007, -2.838, 4.014], [-4.014, -7.095, 4.014], [-6.021, -2.838, 4.014], [-8.028, -7.095, 4.014], [-6.021, 2.838, 4.014], [-8.028, -1.419, 4.014], [-6.021, -8.514, 4.014], [-4.014, -1.419, 4.014], [-8.028, 0.0, 6.021], [-10.034, -4.257, 6.021], [0.0, 0.0, 6.021], [-2.007, -4.257, 6.021], [-4.014, 0.0, 6.021], [-6.021, -4.257, 6.021], [-8.028, -5.676, 6.021], [-6.021, 1.419, 6.021], [-4.014, -5.676, 6.021], [-2.007, 1.419, 6.021], [-8.001, 4.226, 7.994], [-4.043, -7.091, 8.003], [-7.996, -1.415, 8.019], [-8.06, -7.097, 8.034], [-4.003, -1.409, 8.066], [-10.034, -2.769, 7.957], [-1.98, -2.824, 7.999], [-6.059, -8.51, 8.023], [-6.009, -2.839, 8.048], [-6.014, 2.763, 8.132], [-8.102, 5.72, 9.915], [-3.946, -5.572, 9.915], [-10.107, -4.279, 9.857], [-1.892, -4.297, 9.928], [-8.09, -5.651, 10.018], [-7.98, -0.098, 10.092], [-3.969, -0.052, 10.144], [-2.038, 1.48, 10.055], [-6.025, -4.275, 10.074], [-6.001, 1.362, 10.29], [-8.116, 4.463, 11.946], [-8.107, -1.754, 11.95], [-3.943, -6.751, 12.001], [-8.087, -6.979, 12.032], [-5.956, -8.314, 11.992], [-10.318, -3.076, 11.92], [-1.736, -3.028, 12.008], [-3.777, -1.591, 12.108], [-6.254, 3.034, 12.19], [-5.863, -3.068, 12.23], [-9.894, -1.17, 13.884], [-5.858, -3.874, 14.026], [-6.71, 2.689, 14.157], [-3.824, 1.719, 14.377], [-9.781, -5.798, 14.487], [-4.811, -10.615, 14.538], [-2.802, -5.008, 14.527], [-7.782, 4.652, 14.636], [-4.725, -5.846, 14.628], [-7.953, -0.125, 14.6], [-3.846, -2.966, 14.659], [-6.625, -6.874, 14.609], [-1.768, -2.056, 14.682], [-8.699, -7.613, 14.658], [-9.025, 1.623, 14.62], [-2.95, -0.28, 14.652], [-7.084, -1.965, 14.707], [-5.008, -1.12, 14.697], [-8.898, -2.958, 14.66], [-3.739, -7.739, 14.785], [-10.696, -3.906, 14.686], [-7.749, -5.023, 14.628], [-5.913, -8.901, 14.68], [-5.694, 0.884, 14.734], [-5.837, -4.016, 16.555], [-6.726, 2.663, 16.572], [-3.807, 1.697, 16.698], [-9.96, -5.883, 16.691], [-1.889, -2.124, 16.795], [-6.838, -6.725, 16.725], [-2.743, -4.846, 16.707], [-4.728, -10.571, 16.733], [-4.672, -1.116, 16.775], [-8.756, -2.959, 16.796], [-7.911, -0.248, 16.778], [-3.869, -7.808, 16.849], [-3.885, -3.063, 16.88], [-4.783, -5.858, 16.873], [-5.814, 0.725, 16.887], [-7.905, -4.893, 16.864], [-2.697, -0.147, 16.917], [-8.743, 1.751, 16.873], [-6.723, -2.07, 16.892], [-7.889, 4.483, 16.905], [-10.792, -3.943, 16.978], [-8.808, -7.715, 16.906], [-9.877, -1.12, 16.936], [-5.838, -8.671, 16.934], [-3.729, -2.977, 19.154], [-8.878, 1.7, 19.186], [-5.744, 0.818, 19.204], [-4.891, -5.87, 19.195], [-9.72, -1.06, 19.194], [-6.889, -2.143, 19.155], [-5.729, -8.647, 19.199], [-10.91, -4.028, 19.241], [-7.737, -4.845, 19.162], [-2.89, -0.226, 19.166], [-7.718, 4.579, 19.166], [-8.917, -7.773, 19.188], [-3.749, 1.754, 18.967], [-4.881, -10.628, 19.0], [-9.742, -5.816, 18.974], [-4.905, -1.156, 19.008], [-1.712, -2.03, 19.004], [-6.862, 2.629, 18.885], [-5.754, -3.944, 18.854], [-2.856, -4.935, 18.974], [-7.727, -0.142, 19.009], [-6.888, -6.82, 19.008], [-3.712, -7.708, 19.074], [-8.923, -3.05, 19.031], [-2.68, -4.863, 21.201], [-7.931, -0.201, 21.218], [-4.722, -1.036, 21.204], [-3.898, -7.819, 21.26], [-8.713, -2.945, 21.222], [-5.901, -4.039, 21.166], [-4.698, -10.505, 21.212], [-9.93, -5.891, 21.203], [-6.694, -6.733, 21.242], [-1.918, -2.126, 21.209], [-6.716, 2.697, 21.182], [-3.933, 1.649, 21.193], [-2.712, -0.133, 21.389], [-7.915, 4.519, 21.361], [-8.729, -7.698, 21.372], [-3.914, -3.046, 21.324], [-8.725, 1.781, 21.383], [-5.91, 0.729, 21.483], [-4.687, -5.822, 21.401], [-9.909, -1.164, 21.433], [-6.72, -2.029, 21.342], [-5.918, -8.733, 21.394], [-10.735, -3.925, 21.506], [-7.915, -4.946, 21.378]]}}], "notes_on_the_results": {"notes": ["at this strain the contact's ideal crystal is unstable, and distorts in the cell as it does in the bulk; the interface energy is rough, since a thin film needn't distort just as that bulk does, and each 0.03 eV an atom between them is worth about 0.3 J/m², or 24% of the interface energy", "the search could add or remove atoms at the chemical potentials given, as if from a reservoir, and the interface energy includes what that gained; had the two crystals been their only source, with pure elements left over, the same cells would give 1.80 J/m², or less if those elements reacted in turn"]}, "run_times": ["structure search with the learned potential PET-MAD, 7 runs (100 to 274 atoms): 563 to 1,237 s each on 16 vCPUs (AMD EPYC, Intel Xeon).", "r²SCAN relaxation in our DFT code, 3 runs (161 to 226 atoms): 602 to 984 s each on 16 vCPUs (AMD EPYC).", "r²SCAN single point in our DFT code (161 atoms): 666 s on 16 vCPUs (AMD EPYC).", "r²SCAN single point in our DFT code, 3 runs (207 to 274 atoms): 123 to 243 s each on 60 vCPUs (AMD EPYC, Intel Xeon).", "r²SCAN relaxation in our DFT code (274 atoms): 840 s on 60 vCPUs (AMD EPYC).", "r²SCAN single points of the bulk references in our DFT code (2 atoms): 8 s on 16 vCPUs (Intel Xeon).", "relaxation of the strained bulk contact with the learned potential PET-MAD, 4 runs (2 atoms): 15 to 17 s each on 4 vCPUs (AMD EPYC).", "relaxations of a shaken bulk supercell with the learned potential PET-MAD, 4 runs (64 to 96 atoms): 50 to 74 s each on 16 vCPUs (AMD EPYC, Intel Xeon).", "r²SCAN relaxation of a bulk supercell of the contact in our DFT code, 4 runs (64 to 96 atoms): 114 to 338 s each on 16 vCPUs (AMD EPYC, Intel Xeon).", "r²SCAN single point of a bulk supercell of the contact in our DFT code, 8 runs (64 to 96 atoms): 20 to 308 s each on 16 vCPUs (AMD EPYC, Intel Xeon)."]}